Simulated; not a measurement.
{"formula": "HfTiNi2Cu2Ga2", "space_group": "P-4m2", "property": "electric field gradients and quadrupole couplings", "method": {"name": "r²SCAN", "program": "our DFT code", "known_error": "In our tests on 74 crystals, 83 quadrupole couplings of various elements lay typically 10% from the measured ones, and within 25% four times in five, though small ones can be far off."}, "notes": ["The gradients are for atoms at rest. Vzz is the tensor's principal value of largest size. A coupling is the size of eQVzz/h, for the isotope's tabulated quadrupole moment Q (Stone, IAEA, INDC(NDS)-0833, 2021). A site's number counts its element's sites in the structure's order.", "Spin–orbit coupling is left out, which can move the gradients at and beside Hf. In our tests it moved some heavy elements' by next to nothing, and Bi's in Bi₂Se₃ by over half.", "The gradient at Ni is less sure than the known error says. In our repeats of gradients over 0.3 × 10²¹ V/m² that passed our other checks, our DFT code's and VASP's sizes differed by over a quarter at 17 of 48 sites of Ni and 12 of 44 of Ir, against 4% of all others."], "caution": "Some of these results are doubtful; see the notes after them.", "structure": {"cell": {"a": 4.219, "c": 6.03}, "sites": [["Hf", "1a", 0, 0, 0], ["Ti", "1c", 0.5, 0.5, 0.5], ["Ni", "2g", 0, 0.5, 0.2627], ["Cu", "2g", 0, 0.5, 0.7349], ["Ga", "1b", 0.5, 0.5, 0], ["Ga", "1d", 0, 0, 0.5]], "relaxed_in": "r²SCAN", "starting_structure": "a calculated one from the Open Quantum Materials Database"}, "values": {"sites": {"Hf": {"Vzz_1e21_V_per_m2": -2.46, "asymmetry": 0.0, "isotope": "177Hf", "quadrupole_coupling_size_MHz": 201, "highest_NQR_line_MHz": 43.0}, "Ti": {"Vzz_1e21_V_per_m2": 0.92, "asymmetry": 0.0, "isotope": "49Ti", "quadrupole_coupling_size_MHz": 5.48, "highest_NQR_line_MHz": 1.18}, "Ni": {"Vzz_1e21_V_per_m2": 0.77, "asymmetry": 0.83, "isotope": "61Ni", "quadrupole_coupling_size_MHz": 3.0, "highest_NQR_line_MHz": 1.67}, "Cu": {"Vzz_1e21_V_per_m2": -0.59, "asymmetry": 0.77, "Vzz_axis": "at right angles to c", "isotope": "63Cu", "quadrupole_coupling_size_MHz": 3.16, "highest_NQR_line_MHz": 1.73}, "Ga1": {"Vzz_1e21_V_per_m2": 1.38, "asymmetry": 0.0, "isotope": "69Ga", "quadrupole_coupling_size_MHz": 5.72, "highest_NQR_line_MHz": 2.86}, "Ga2": {"Vzz_1e21_V_per_m2": -0.4, "asymmetry": 0.0, "isotope": "69Ga", "quadrupole_coupling_size_MHz": 1.66, "highest_NQR_line_MHz": 0.828}}}, "ground_state": {"method": "r²SCAN", "program": "our DFT code", "energy_above_hull_meV_per_atom": 40, "magnetic_order": "none"}, "notes_on_the_results": {"notes": ["By Löwdin's projections, Cu's d orbitals hold 9.68 electrons, and dxy + dx²−y² − (dxz + dyz)/2 − dz² is 0.00, with z along the axis of Vzz. These counts move charge from anions to cations, so they compare only between sites with like neighbours, and to about 0.03 electron. A positive imbalance makes Vzz more positive, but uneven p orbitals, which aren't counted, often outweigh it.", "At Hf, Ti, Ni, Ga1 and Ga2, a coarser mesh of k-points may change the gradient by up to a quarter, or by 0.04 × 10²¹ V/m² where it is small.", "Where the asymmetry is near 1, Vzz's sign and axis say little."]}, "run_times": {"this_property": ["Our DFT code, r²SCAN single point with electric field gradients (8 atoms, 3,528 k-points): 43 s on 16 vCPUs (AMD EPYC).", "Our DFT code, r²SCAN single point with electric field gradients (8 atoms, 1,694 k-points): 76 s on 4 vCPUs (AMD EPYC).", "Our DFT code, r²SCAN single point (8 atoms, 810 k-points): 48 s on 4 vCPUs (AMD EPYC).", "Together these used 20 vCPU-minutes."]}}